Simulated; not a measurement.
{"formula": "Cs2AgF4", "space_group": "Cmce", "property": "relaxed structure and ground state", "method": {"name": "rVV10", "program": "VASP 6.6.1", "in_general": "The crystal is relaxed with density functional theory in VASP, a plane-wave PAW code, using rVV10, a nonlocal van der Waals functional, with spin. DFT starts from a learned potential's guess (PET-MAD or PET-OMat) where that lies near the starting structure, and from the starting structure too where the guess goes far. A few collinear magnetic orders are tried wherever a moment survives, and the relaxation keeps the starting symmetry unless such an order lowers it. All this is at 0 K, for perfectly ordered crystals, without zero-point energy, spin–orbit coupling or a Hubbard U. VASP gives the energies, forces and stresses, and our own optimiser moves the atoms and the cell, with the stress corrected for the finite cutoff.", "caveats": ["An early structure has it in I4/mmm. This is the accepted orthorhombic one, with long and short Ag–F bonds in each layer."]}, "structure": {"cell": {"a": 14.45, "b": 6.404, "c": 6.403}, "sites": [["Cs", "8d", 0.3552, 0, 0], ["Ag", "4a", 0, 0, 0], ["F", "8d", 0.1524, 0, 0], ["F", "8f", 0, 0.2375, 0.2376]], "relaxed_in": "rVV10", "starting_structure": "a calculated one from the Materials Project", "before_relaxation": {"space_group": "Cmce", "cell": {"a": 14.291, "b": 6.435, "c": 6.434}, "sites": [["Cs", "8d", 0.3566, 0, 0], ["Ag", "4a", 0, 0, 0], ["F", "8d", 0.1494, 0, 0], ["F", "8f", 0, 0.2325, 0.2307]]}}, "values": {"volume_Å3_per_atom": 21.16, "density_g_per_cm3": 5.04, "formation_energy_eV_per_atom": -2.264, "band_gap_eV": 0.35, "least_direct_gap_eV": 0.38, "magnetic_order": "antiferromagnetic", "net_spin_moment_μB_per_formula_unit": 0.0, "largest_atomic_spin_moment_μB": 0.43}, "notes_on_the_results": {"notes": ["Relaxed Cs₂AgF₄: space group Cmce, 14 atoms in the primitive cell, 21.16 Å³ per atom, 5.04 g/cm³", "Neighbours: Cs has 9 F (1 at 2.93, 4 at 3.09 and 4 at 3.20 Å). Ag has 6 F (2 at 2.15, 2 at 2.20 and 2 at 2.38 Å) [AgF₆ octahedron, uneven bonds]. F1 has 1 Ag at 2.20 Å and 5 Cs (1 at 2.93 and 4 at 3.20 Å). F2 has 2 Ag at 2.15 and 2.38 Å (180° apart) and 4 Cs at 3.09 Å. The shortest Cs–Ag distance is 3.83 Å.", "DFT ends in this structure both from the starting structure and from a learned potential's guess.", "Formation energy: −2.264 eV per atom, from bcc Cs (space group Im-3m), fcc Ag (space group Fm-3m) and F₂ molecules.", "Magnetism: antiferromagnetic, with no net moment. Spins are opposed in half of the Ag–Ag pairs at 4.53 Å and in half at 6.40 Å. The pairs that F bridges at over 140° are Ag–F–Ag at 4.53 Å (180°), half opposed. The moments within atomic spheres, whose radii are about 0.4 of each atom's shortest bond and so grow with it, are Ag ±0.43, F1 ±0.09, F2 ±0.09 μB.", "This is the lowest state found from nine collinear starts. On the structure relaxed from parallel spins, rougher runs with fewer k-points give the states these energies in meV per Ag, by the share of Ag–Ag pairs that are opposed: this order (half at 4.55 Å, half at 6.44 Å and all at 7.88 Å), −8.0; half at 4.55 Å, half at 6.44 Å and none at 7.88 Å, −4.5; half at 4.55 Å, half at 6.44 Å and half at 7.88 Å, −4.5; none at 4.55 Å, none at 6.44 Å and all at 7.88 Å (0.5 μB on Ag), −0.8; parallel (0.5 μB on Ag), 0; all at 4.55 Å, none at 6.44 Å and all at 7.88 Å, +27. With each relaxed and with the full k-points, this state lies 5.1 meV per Ag below parallel spins. The list leaves out further states, from +14.4 up.", "Band gap (rVV10): 0.35 eV, indirect. The least direct gap is 0.38 eV. That is in the zone of the magnetic cell, which is twice as large as the crystal's primitive cell and folds its bands."]}, "run_times": {"this_calculation": ["VASP, rVV10 single point, 10 runs (14 atoms): from 58 s (36 k-points, light settings) to 6.2 min (128 k-points, spin-polarised) on 16 vCPUs, summing to 24 min.", "VASP, rVV10 single point, 6 runs (28 atoms, spin-polarised, light settings): from 2.5 min to 5.2 min (both of those: 24 k-points) on 32 vCPUs, summing to 22 min.", "The learned potential PET-OMat, finite-difference Hessian to precondition DFT's relaxation, 6 runs: from 8 s to 12 s (both of those: 14 atoms) on 4 vCPUs (AMD EPYC), summing to 63 s.", "VASP, rVV10 relaxation, 3 runs (14 atoms, spin-polarised): from 4.0 min (16 k-points, 4 steps) to 22 min (72 k-points, 7 steps) on 16 vCPUs (AMD EPYC), summing to 36 min.", "VASP, rVV10 relaxation, 3 runs (28 atoms, spin-polarised, 3 steps): from 16 min (48 k-points) to 24 min (45 k-points) on 32 vCPUs (AMD EPYC), summing to 63 min.", "VASP, rVV10 single point with band energies (28 atoms, 45 k-points, bands at 99 k-points, spin-polarised): 51 min on 32 vCPUs (Intel Xeon).", "Together these used 89 vCPU-hours."]}}